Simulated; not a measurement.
{"formula": "CoMn2Ti2S8", "space_group": "C2/m", "property": "Bader charges", "method": {"name": "r²SCAN, with Bader's analysis of the density", "program": "our DFT code", "known_error": "In our tests on over 100 crystals, our DFT code's and VASP's mean charges of an element differed by 0.01 e in the median, and by about 0.3 e at most, in perchlorates, where our DFT code's match a calculation with all the electrons."}, "notes": ["Sites are numbered by element in the order of the structure's list, and are given only where an element's atoms differ by 0.05 e or more.", "A Bader charge is not an oxidation state: in a salt it's usually smaller, and in an alloy it also counts how the atoms share the space.", "Our own script averages the atoms' charges, and gives any maximum of the density on a bond between two like atoms of a non-metal or metalloid to those atoms.", "Electrons between the atoms, as in an electride, count as an atom's unless the density has a maximum there.", "The remaining notes are on the crystal's structure and ground state.", "Without a U, r²SCAN can turn an insulating sulfide or selenide with moments into a metal, as r²SCAN did GaV₄S₈ in our tests, though most such metals had no gap in HSE06 either.", "r²SCAN can give a metal moments that are too large, or that the real one lacks, and can choose the wrong order."], "structure": {"cell": {"a": 11.128, "b": 6.912, "c": 8.027, "beta": 132.24}, "sites": [["Co", "2a", 0, 0, 0], ["Mn", "4h", 0, 0.2607, 0.5], ["Ti", "4i", 0.2623, 0, 0.0162], ["S", "4i", 0.0261, 0, 0.3254], ["S", "4i", 0.4578, 0, 0.6681], ["S", "8j", 0.2067, 0.2447, 0.17]], "relaxed_in": "r²SCAN", "starting_structure": "a calculated one, made by putting other elements into a structure from the Materials Project or the Crystallography Open Database and relaxing it with the learned potential PET-OMat"}, "values": {"mean_charges_e": {"Co": 0.77, "Mn": 1.33, "Ti": 1.83, "S": -0.89}, "charges_of_unlike_sites_e": {"S1": -0.87, "S2": -0.83, "S3": -0.92}, "mean_basin_volumes_Å3": {"Co": 10.6, "Mn": 9.6, "Ti": 8.7, "S": 22.7}}, "ground_state": {"method": "r²SCAN", "program": "our DFT code", "energy_above_hull_meV_per_atom": 60, "magnetic_order": "ferromagnetic"}, "run_times": {"this_property": ["Our DFT code, r²SCAN single point with Bader charges (13 atoms, 360 k-points, spin-polarised): 64 s on 16 vCPUs (AMD EPYC)."]}}